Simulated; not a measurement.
{"property": "adsorption energy", "adsorbate": "Cl2", "adsorbate_name": "chlorine", "adsorbate_formula": "Cl2", "surface": "a free monolayer of WSe₂", "series": ["Adsorption of chlorinating gases on a free monolayer of WSe₂, changing the gas", "Adsorption of Cl2 on layered materials, changing the material"], "definition": "The energy of the slab with one adsorbate, less those of the relaxed clean slab and the free adsorbate, so that a negative one means binding. It has no zero-point, thermal or spin–orbit term.", "method": "Plane-wave PAW DFT, with a dipole correction and Gaussian smearing of 0.01 eV, extrapolated to none. r²SCAN+rVV10 relaxed the slabs at a cutoff of 570 eV with a shifted 2×2 mesh. rev-vdW-DF2, RPBE-D3, HSE06-D3 and ωB97M-V are self-consistent single points on those structures, at 510 eV (570 for ωB97M-V). D3 is the dftd3 library's, with zero damping for RPBE and Becke–Johnson damping for HSE06. The free adsorbate is in a box, at Γ. The DFT code's cutoffs are the middle of a smooth edge, and its single points have its search for lower electronic states. The slab's runs have no spin, and that with the adsorbate was tested for a magnetic state.", "slab": "The sheet has the bulk crystal's lattice, and one atom is held so that it can't drift. Its cell has 32 Se and 16 W, and one adsorbate on one side, which is 0.66 per nm².", "search": "The learned potential PET-MAD with D3 proposed poses from 80 starts and 24 further moves. DFT took a few steps in 8 trials, and went on to relax 4. The search was for the whole molecule, and didn't look for its reactions, whose products may lie much lower. Starts were put in contact, so a barrier may lie between the gas and a structure here.", "known_errors": "Against 9 measured energies of hydrocarbons, N₂ and CO on graphite or graphene, r²SCAN+rVV10 passed our check. It missed them by 0.01 eV on average (3% of their mean), and changes between like cases by 0.02 eV (7%). The other methods' errors in the energies were 6% in rev-vdW-DF2 and 6% in RPBE-D3. None of those adsorbates had Cl, so this case counts as unchecked. In 76 adsorptions of molecules on silicon and, less often, its oxide and nitride, mostly weak ones, the mean differences from our values corrected to CCSD(T) were 8% (0.05 eV) for r²SCAN+rVV10, 10% for rev-vdW-DF2, 12% for ωB97M-V, 15% for RPBE-D3 and 17% for HSE06-D3. In 70 random cases, two searches that were at least as thorough as this one differed by over 0.05 eV in five (by up to 1.2 eV, or about 50%), and in a sixth only one of them found a minimum with the molecule whole. So a lower structure is missed in a few per cent or more. In 25 cases, 1.3 to 2 times the area moved the energy by 0.02 eV on average (1%), and 0.19 at most. In 27 cases on nine crystalline faces, a slab half as thick again moved it by 0.01 eV on average (1%) and 0.08 at most, but on rutile TiO₂(110) the thickness moved it by up to 0.3 eV (12%).", "adsorption_energy_eV": {"r²SCAN+rVV10": -0.29, "rev-vdW-DF2": -0.31, "RPBE-D3": -0.29, "HSE06-D3": -0.34, "ωB97M-V": -0.14}, "agreement": "The 5 functionals agree on the sign. They span 0.20 eV, or 69% of r²SCAN+rVV10's value.", "in_r²SCAN+rVV10": {"geometry": {"about": "A bond here is a distance within 0.4 Å of the sum of two covalent radii, or 0.3 Å with H, and a partial one within about 0.7 Å.", "binding": "Its Cl is near enough to the surface's Se for a long or partial bond.", "bonds_to_the_surface": {"adsorbate Cl to surface Se (which had bonds to 3 W)": {"ang": [2.83], "bond_index_ICOBI": [0.13]}}, "height_of_its_lowest_Cl_over_the_outermost_Se_ang": 2.75, "its_most_changed_bonds_free_and_adsorbed_ang": {"Cl–Cl": [[1.99, 2.053]]}, "largest_move_in_the_slab_but_for_H_ang": {"Se": 0.03}, "shortest_distance_to_its_periodic_images_ang": 12.9}, "parts_of_the_energy_eV": {"straining_the_slab": 0.01, "straining_the_adsorbate": 0.04, "joining_the_two_in_those_shapes": -0.34}, "rVV10's_term_within_the_whole_eV": -0.13, "bader_charges_e": {"net_on_the_adsorbate's_atoms": -0.14, "at_its_closest_bonds_before_and_after": {"adsorbate Cl": [0.0, -0.05], "surface Se (which had bonds to 3 W)": [-0.59, -0.55]}}, "dipole_of_the_free_adsorbate_debye": 0.0, "shift_of_the_vacuum_level_on_adsorption_eV": 0.35, "vibrations": {"about": "Harmonic and unscaled. The slab is fixed. Modes against the surface are rough, and those under 100 cm⁻¹ aren't listed.", "free_per_cm": [554], "adsorbed_per_cm": [421, 107, 103], "change_of_zero_point_energy_on_adsorption_eV": 0.01}, "structure": {"about": "In Å, from the slab's nearest atom, with z along the outward normal.", "cell_ang": [[13.2, 0.0, 0.0], [-6.6, 11.431, 0.0], [0.0, 0.0, 20.0]], "adsorbate": ["Cl -0.14 -0.99 4.78", "Cl -0.07 -0.51 2.79"], "nearest_atoms_of_the_slab": ["Se 0.00 0.00 0.00", "Se -1.65 -2.86 0.04", "Se 1.65 -2.86 0.04", "Se -3.30 0.00 0.04", "Se 3.30 0.00 0.04", "Se -1.65 2.86 0.04", "W 0.00 -1.92 -1.63", "Se 1.65 2.86 0.04", "W -1.66 0.96 -1.63", "W 1.66 0.96 -1.63"]}}, "orbital_levels_from_the_vacuum_eV": {"about": "A thin slab's edges differ from a thick crystal's, and may be those of either face. An empty level within 1.2 eV of the vacuum is left out.", "r²SCAN+rVV10": {"clean_slab_over_the_whole_zone": {"highest_filled": -5.35, "lowest_empty": -3.65}, "free_adsorbate": {"highest_filled": -7.58, "lowest_empty": -4.12}, "clean_slab_on_the_mesh": {"highest_filled": -5.4, "lowest_empty": -3.58}, "with_the_adsorbate_on_the_mesh": {"highest_filled": -5.75, "lowest_empty": -4.17, "shares_of_those_on_the_adsorbate": [0.0, 0.71]}}, "HSE06": {"clean_slab_over_the_whole_zone": {"highest_filled": -5.48, "lowest_empty": -3.44}, "free_adsorbate": {"highest_filled": -8.32, "lowest_empty": -3.57}, "clean_slab_on_the_mesh": {"highest_filled": -5.54, "lowest_empty": -3.36}, "with_the_adsorbate_on_the_mesh": {"highest_filled": -5.85, "lowest_empty": -3.75, "shares_of_those_on_the_adsorbate": [0.0, 0.64]}}}, "runs_below": "They are those on the slab with its adsorbate, and any that ran out of memory. The references' had like inputs, and are left out with their warnings. The first steps were stopped after six on purpose, which the DFT code can call a failure.", "run_times": ["search for poses with the learned potential PET-MAD-S 1.6.0 and D3 (50 atoms): 291 s on 16 vCPUs (AMD EPYC).", "r²SCAN+rVV10 first steps from several poses in the DFT code, 2 runs (50 atoms): 555 to 766 s each on 8 vCPUs (AMD EPYC, Intel Xeon).", "r²SCAN+rVV10 relaxation, 4 runs (50 atoms): 66 to 499 s each on 8 vCPUs (AMD EPYC, Intel Xeon).", "r²SCAN+rVV10 forces at displaced structures, for vibrations, in the DFT code (50 atoms): 561 s on 8 vCPUs (AMD EPYC).", "r²SCAN+rVV10 single point, 2 runs (50 atoms): 598 to 825 s each on 8 vCPUs (AMD EPYC).", "rev-vdW-DF2 and RPBE single points (50 atoms): 61 s on 8 vCPUs (AMD EPYC).", "HSE06 single point (50 atoms): 1,141 s on 8 vCPUs (AMD EPYC).", "run in the DFT code that needed more memory: 1,930 s on 8 vCPUs (AMD EPYC).", "ωB97M-V single point (50 atoms): 2,499 s on 16 vCPUs (AMD EPYC)."]}